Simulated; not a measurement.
{"formula": "Y2Ni2O7", "space_group": "Fd-3m", "property": "dielectric response", "method": {"name": "r²SCAN+U (U = 2.4 eV on Ni) perturbation theory, at 0 K", "program": "dft", "known_error": "In our tests against measurements, in r²SCAN without a U, electronic permittivities over 5, in transition metals' compounds, were typically 16% too high (12 crystals), and static ones under 20 in those compounds were 13% off (10, mostly measured at room temperature)."}, "notes": ["In our tests on crystals that have gaps under 1.5 eV and no Pb or Bi, the electronic permittivity was up to 40% off.", "The indices and the reflectance, at normal incidence, hold well below the gap and above the vibrations, and the polarisability is by Clausius and Mossotti's relation.", "Tensors have x along a and y in the plane of a and b, and a Born tensor is that of the atom at its site's listed position, with a row for each direction of the field. An element's sites are numbered in the structure's order.", "The listed frequencies are harmonic, at Γ and transverse, with each degenerate set given once. Stability away from Γ wasn't calculated.", "The remaining notes are on the crystal's structure and ground state.", "In a compound of low-spin Fe, Co or Ni without moments, the gap in r²SCAN+U can be too wide as well as too narrow."], "values": {"static_permittivity": 19.3, "electronic_permittivity": 10.5, "ionic_permittivity": 8.75, "refractive_index": 3.25, "principal_refractive_indices": [3.247, 3.247, 3.247], "birefringence": 0.0, "reflectance_below_the_gap": 0.28, "electronic_polarisability_Å3_per_formula_unit": 21.4, "static_permittivity_tensor": [[19.3, 0, 0], [0, 19.3, 0], [0, 0, 19.3]], "electronic_permittivity_tensor": [[10.5, 0, 0], [0, 10.5, 0], [0, 0, 10.5]], "born_charges_e": [{"site": "Y", "mean": 3.75, "tensor": [[3.75, 0.09, 0.09], [0.09, 3.75, 0.09], [0.09, 0.09, 3.75]]}, {"site": "Ni", "mean": 3.09, "tensor": [[3.09, -0.64, -0.64], [-0.64, 3.09, -0.64], [-0.64, -0.64, 3.09]]}, {"site": "O1", "mean": -2.69}, {"site": "O2", "mean": -1.83, "tensor": [[-0.98, 0, 0], [0, -2.26, -1.2], [0, -1.2, -2.26]]}], "infrared_active_frequencies_cm-1": [161, 197, 298, 376, 504, 555, 564], "permittivity_that_each_adds": [4.0, 0.77, 0.0, 0.81, 0.75, 0.33, 2.08], "other_optical_frequencies_cm-1": [76, 139, 264, 284, 295, 314, 350, 368, 400, 426, 474, 533, 550, 553, 563, 595, 619, 633], "highest_polar_longitudinal_frequency_cm-1": 637}, "structure": {"origin_choice": 2, "cell": {"a": 9.81}, "sites": [["Y", "16c", 0, 0, 0], ["Ni", "16d", 0.5, 0.5, 0.5], ["O", "8a", 0.125, 0.125, 0.125], ["O", "48f", 0.4217, 0.125, 0.125]], "relaxed_in": "r²SCAN+U (U = 2.4 eV on Ni)", "starting_structure": "a calculated one from the Alexandria database"}, "ground_state": {"method": "r²SCAN+U", "program": "dft", "energy_above_hull_meV_per_atom": 66, "magnetic_order": "none"}, "notes_on_the_results": {"notes": ["The least direct gap is only 1.03 eV in r²SCAN+U, whose gaps are usually too narrow, so the electronic permittivity and the figures that follow from it may be too large. In our tests r²SCAN's ε∞ was 7% above measurement in GaAs, but 29% in Cu₂O, whose band edge has d states.", "Of the 8.75 that the ions add to the mean permittivity, 4.00 comes from the vibration at 161 cm⁻¹ (kinetic energy 46% Y, 37% Ni and 17% O), 2.08 from that at 564 cm⁻¹ (70% O and 30% Ni) and 0.81 from that at 376 cm⁻¹ (72% O and 27% Ni). The polar vibrations' mean frequency, weighted by what each adds and taken over inverse squares, is 214 cm⁻¹.", "The lowest optical vibration's kinetic energy is 95% Y, and the highest one's 100% O.", "The structure's symmetry forbids piezoelectricity."]}, "run_times": {"this_property": ["r²SCAN+U DFPT Γ-point phonons, permittivity and Born charges with their ground state (22 atoms, 5×5×5 k-mesh, 8×8×8 k-mesh for the field's response in a reduced basis): 12 min on 16 vCPUs (AMD EPYC)."]}}